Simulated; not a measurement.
{"formula": "Ba2Ag3AuSb4", "space_group": "P-4m2", "property": "electric field gradients and quadrupole couplings", "method": {"name": "r²SCAN+rVV10", "program": "dft", "known_error": "These runs use's own PAW data, which differ from the ground state's."}, "notes": ["The gradients are for atoms at rest. Vzz is the tensor's principal value of largest size. A coupling is the size of eQVzz/h, for the isotope's tabulated quadrupole moment Q (Stone, IAEA, INDC(NDS)-0833, 2021). A site's number counts its element's sites in the structure's order.", "Spin–orbit coupling is left out, which can move the gradients at and beside Au and Sb. In our tests it moved some heavy elements' by next to nothing, and Bi's in Bi₂Se₃ by over half."], "structure": {"cell": {"a": 4.845, "c": 11.359}, "sites": [["Ba", "2g", 0, 0.5, 0.2411], ["Ag", "1a", 0, 0, 0], ["Ag", "2g", 0, 0.5, 0.6318], ["Au", "1b", 0.5, 0.5, 0], ["Sb", "1c", 0.5, 0.5, 0.5], ["Sb", "1d", 0, 0, 0.5], ["Sb", "2g", 0, 0.5, 0.8713]], "relaxed_in": "r²SCAN+rVV10", "starting_structure": "a calculated one from the Alexandria database"}, "values": {"sites": {"Ba": {"Vzz_1e21_V_per_m2": 1.4, "asymmetry": 0.18, "isotope": "137Ba", "quadrupole_coupling_size_MHz": 7.96, "highest_NQR_line_MHz": 4.0}, "Ag1": {"Vzz_1e21_V_per_m2": -1.18, "asymmetry": 0.0}, "Ag2": {"Vzz_1e21_V_per_m2": -4.15, "asymmetry": 0.06}, "Au": {"Vzz_1e21_V_per_m2": -2.58, "asymmetry": 0.0, "Vzz_axis": "along c", "isotope": "197Au", "quadrupole_coupling_size_MHz": 34.1, "highest_NQR_line_MHz": 17.0}, "Sb1": {"Vzz_1e21_V_per_m2": -30.0, "asymmetry": 0.0, "isotope": "121Sb", "quadrupole_coupling_size_MHz": 394, "highest_NQR_line_MHz": 118}, "Sb2": {"Vzz_1e21_V_per_m2": -30.8, "asymmetry": 0.0, "isotope": "121Sb", "quadrupole_coupling_size_MHz": 404, "highest_NQR_line_MHz": 121}, "Sb3": {"Vzz_1e21_V_per_m2": -7.95, "asymmetry": 0.79, "isotope": "121Sb", "quadrupole_coupling_size_MHz": 104, "highest_NQR_line_MHz": 28.6}}}, "ground_state": {"method": "r²SCAN+rVV10", "program": "dft", "energy_above_hull_meV_per_atom": 24, "magnetic_order": "none"}, "notes_on_the_results": {"notes": ["By Löwdin's projections in the DFT code, Au's d orbitals hold 9.71 electrons, and dxy + dx²−y² − (dxz + dyz)/2 − dz² is +0.02, with z along the axis of Vzz. These counts move charge from anions to cations, so they compare only between sites with like neighbours, and to about 0.03 electron. A positive imbalance makes Vzz more positive, but uneven p orbitals, which aren't counted, often outweigh it.", "The gradient at Au is less sure than the known error says. Those of linear gold(I) were 11 to 38% too small, and those of square-planar gold(III) up to 1.9 mm/s off, most of all where the measured one is near zero.", "At Ba, Ag1, Ag2, Sb1, Sb2 and Sb3, a coarser mesh of k-points may change the gradient by up to a quarter, or by 0.04 × 10²¹ V/m² where it is small."]}, "run_times": {"this_property": ["r²SCAN+rVV10 single point with electric field gradients (10 atoms, 1,440 k-points): 5.4 min on 4 vCPUs (Intel Xeon).", "r²SCAN+rVV10 single point with electric field gradients on a coarser k-mesh as a check (10 atoms, 726 k-points): 60 s on 4 vCPUs (Intel Xeon).", "r²SCAN+rVV10 single point (10 atoms, 300 k-points): 67 s on 4 vCPUs (AMD EPYC).", "Together these used 30 vCPU-minutes."]}}